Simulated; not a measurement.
{"step": "AlH(CH3)Cl* → Al(CH3)Cl* + H*", "face": "θ-CuAl₂(101)", "about": "Part of a network of reactions for the thermal atomic layer deposition of CuAl2 on itself. The slab was cut from the crystal at rev-vdW-DF2's lattice (a = 6.044, c = 4.870 Å), and is 6.3 Å thick, with its lowest 42% of atoms held and Al and Cu outermost. In rev-vdW-DF2 its surface energy is 20% above that of the lowest face that was tried, (001), at chemical potentials midway between those of the film's equilibria with its two neighbouring solids. In rev-vdW-DF2's tests of this slab with Cl, CO and an adatom, a finer k-mesh than the energies' moved an energy of adsorption by up to 0.03 eV (2.5%), a wider cell (where the site was the same) by 0.01 eV (1.1%), and more held layers by 0.11 eV (10.4%), where the percentages are of those energies' mean size. By rev-vdW-DF2's static energies this ending would take up more Al even at the film's Al-poor limit, so a lone fragment here binds to a face that would probably be partly covered. The film is taken to be this form of the crystal, though it may grow in another, or be amorphous.", "method": "Plane-wave PAW DFT in our DFT code. rev-vdW-DF2 made the structures and vibrations, from starts that learned potentials proposed, and r²SCAN+rVV10, optB88-vdW and RPBE are single points on those structures. optB88-vdW is close kin to rev-vdW-DF2, so their agreement shows little, and RPBE has no dispersion, so it binds large fragments too weakly. A star marks what is adsorbed. Each fragment is alone in its cell on a clean face, where a film that grows is crowded and rough. Energies are electronic, with no zero-point energy unless they say so. The slab is Al48Cu24, with its lowest 30 atoms held, in a cell of 1.41 nm² by 25 Å, with a dipole correction. Its k-mesh is 2×2 shifted for structures and 3×3 shifted for energies, which are extrapolated from a Gaussian smearing of 0.2 eV. Each energy had a search for lower electronic states. rev-vdW-DF2's also tested for a magnet, and the other methods have spin only where it found one. Wavenumbers are with the slab held still, so by the reduced mass the stretch of a bond to one of its atoms is too low, by up to about half where that atom is much the lighter. Reactants and products are each at their lowest found, and apart, from runs that aren't among those timed here. Free molecules and solids were relaxed in rev-vdW-DF2 too, in cells and meshes of their own, and each method has one cutoff for them and the slab. Atoms count as bonded within 1.22 times the sum of their covalent radii plus 0.1 Å, and hollows of different stacking aren't told apart.", "search": "The learned potential PET-MAD began 18 scans and 40 guesses with the bonds half made, and refined the lowest, which it also tried at 24 other places. Another learned potential climbed from 32 copies of the lowest tops. DFT tried 4 of the lowest paths, and a lower one may exist. Moves between sites and conformers are taken to be faster than the step. One calculator jumped between all these structures, which is the likely cause of any warning on its trajectory's energy.", "known_errors": ["Against 15 barriers of small molecules on Ru, Rh, Ir and NiAl, derived from measurements (three are those of functionals that match molecular beams, one of them RPBE), the mean absolute error was 0.41 eV (46% of the mean size) in rev-vdW-DF2, 0.50 (55%) in r²SCAN+rVV10, 0.35 (39%) in optB88-vdW and 0.16 (18%) in RPBE. On average rev-vdW-DF2 put the 7 from the gas 0.56 eV (77%) too low, the 5 splittings on the surface 0.29 eV (31%) too low and the 3 recombinations 0.28 eV (22%) too high. In rev-vdW-DF2, 29 differences between them of over 0.2 eV (0.87 on average) were 58% off, and 86% had the right sign. So rev-vdW-DF2 missed our pass mark (0.2 eV and 25%, with differences under 50% off and 85% right in sign). RPBE met it. Trends between faces are barely tested. No measured case had a halogen, a precursor or a large ligand, or was on Mo or a silicide.", "In all 26 whole reactions that were checked against tabulated enthalpies (of metal halides, carbonyls and RuO₄), all four methods put the way from the gaseous precursor to the film too far uphill, by a mean 1.6 to 1.9 eV a molecule (47% to 57% of the mean size). Their spread doesn't show this error, and how it's shared among the steps is unknown.", "A random 162 steps were searched again on PET-MAD alone, about three times as hard and from another seed. In rev-vdW-DF2 its top was over 0.1 eV lower (about 14% of a typical barrier) in 24, and that much higher in 11. Only 10 of the lower ones were converged saddles that lead to the products, and those were at most 0.5 eV lower.", "As a test of the program alone, VASP made r²SCAN+rVV10 single points on the same structures for 1099 steps of smaller fragments without spin. Its barriers differed from our DFT code's by a mean 0.004 eV (0.6% of their mean size), and by at most 0.03."], "outcome": "The top is a saddle that was converged on DFT's forces, with a negative curvature along its mode. DFT relaxations from its two sides gave the structures before and after it. Those could stop at 0.05 eV/Å, so either may be a shelf and no true minimum.", "top_above_the_reactants_eV": {"rev-vdW-DF2": 0.22, "r²SCAN+rVV10": 0.1, "optB88-vdW": 0.19, "RPBE": 0.15, "range": "0.12 eV, 73% of their mean size (0.12 eV without RPBE)"}, "top_above_the_free_molecule_eV": {"rev-vdW-DF2": -1.25, "r²SCAN+rVV10": -1.54, "optB88-vdW": -1.26, "RPBE": -0.63, "range": "0.91 eV, 78% of their mean size (0.29 eV without RPBE)", "signs": "agree"}, "reaction_energy_eV": {"rev-vdW-DF2": -0.11, "r²SCAN+rVV10": -0.27, "optB88-vdW": -0.07, "RPBE": -0.16, "range": "0.20 eV, 131% of their mean size (0.20 eV without RPBE)", "signs": "agree"}, "rates": {"about": "By transition-state theory, at kT/h over the highest in free energy of the top and the two sides, with no tunnelling, diffusion or count of equivalent paths. Where two fragments meet, a constant is per site, and is to be multiplied by both coverages. The adsorbate's atoms vibrate harmonically on a rigid slab, with imaginary modes and those under 50 cm⁻¹ raised to that, which understates the entropy of what is loosely bound.", "°C": [200, 300, 400], "forward": {"rev-vdW-DF2_zero_point_change_to_the_top_eV": -0.06, "rev-vdW-DF2_prefactor_over_the_top_at_300_°C_per_s": "3.5e+13", "log10_rate_constant_per_s": {"rev-vdW-DF2": [11.8, 12.2, 12.5], "r²SCAN+rVV10": [13.0, 13.1, 13.1], "optB88-vdW": [12.1, 12.4, 12.6], "RPBE": [12.5, 12.8, 12.9], "range": [1.2, 0.9, 0.6], "range_without_RPBE": [1.2, 0.9, 0.6]}}, "backward": {"rev-vdW-DF2_zero_point_change_to_the_top_eV": -0.03, "rev-vdW-DF2_prefactor_over_the_top_at_300_°C_per_s": "1.2e+13", "log10_rate_constant_per_s": {"rev-vdW-DF2": [9.9, 10.5, 11.0], "r²SCAN+rVV10": [9.4, 10.0, 10.4], "optB88-vdW": [10.6, 11.1, 11.4], "RPBE": [10.0, 10.6, 11.0], "range": [1.2, 1.1, 1.0], "range_without_RPBE": [1.2, 1.1, 1.0]}}, "from_the_gas": {"about": "Of an ideal gas that is trapped at every collision, and then either leaves or takes this step, on 15 sites a nm².", "collisions_per_site_and_s_at_10_Pa": [9100.0, 8300.0, 7600.0], "log10_chance_per_collision": {"rev-vdW-DF2": [0.0, 0.0, 0.0], "r²SCAN+rVV10": [0.0, 0.0, 0.0], "optB88-vdW": [0.0, 0.0, 0.0], "RPBE": [0.0, 0.0, 0.0], "range": [0.0, 0.0, 0.0], "range_without_RPBE": [0.0, 0.0, 0.0]}}}, "in_rev-vdW-DF2": {"apart": {"AlH(CH3)Cl*": "Al to 1 Al and 1 Cu; Cl to 1 Al; H to 1 Al", "Al(CH3)Cl*": "Al to 1 Al and 1 Cu; Cl to 1 Al", "H*": "H to 1 Al and 1 Cu"}, "along_the_path": {"before": {"eV_against_the_top_on_the_structures_mesh": -0.12, "parting_Al1–H7_Å": 1.85, "bonded": "Al to 1 Al and 1 Cu; Cl to 1 Al; H to 1 Al"}, "top": {"eV_against_the_top_on_the_structures_mesh": 0.0, "parting_Al1–H7_Å": 2.7, "bonded": "Al to 1 Al and 1 Cu; H to 1 Al"}, "after": {"eV_against_the_top_on_the_structures_mesh": -0.32, "parting_Al1–H7_Å": 4.48, "bonded": "Al to 1 Al and 1 Cu; Cl to 1 Al; H to 1 Al and 1 Cu"}}, "at_the_top": {"bonds_to_the_slab_Å": {"Al1–Cu(s)": [2.35], "Al1–Al(s)": [2.99], "H7–Al(s)": [1.63]}, "own_bonds_Å": {"Al1–C2": 1.96, "C2–H3": 1.1, "C2–H4": 1.1, "C2–H5": 1.1, "Al1–Cl6": 2.16}, "bader_charge_e": -0.2, "bader_charges_e": {"Al1": 2.02, "C2": -0.72, "H3": -0.0, "H4": 0.02, "H5": 0.01, "Cl6": -0.83, "H7": -0.68}, "work_function_eV": {"clean": 4.6, "with_it": 4.77}, "d_band_centre_of_the_bonded_atoms_when_clean_eV": -3.3, "largest_move_of_a_slab_atom_Å": 0.11, "wavenumbers_cm-1": "189i 30 38 60 72 85 121 196 235 395 430 624 638 668 1170 1392 1393 1662 2931 3005 3019", "structure_Å": "Al1 0.00 0.00 1.95; C2 1.14 0.82 3.31; H3 2.04 1.27 2.87; H4 1.45 0.08 4.06; H5 0.58 1.61 3.83; Cl6 -1.54 -1.35 2.64; H7 1.84 -1.91 1.46; Cu(s) -0.06 0.27 -0.39; Al(s) 1.55 -1.54 -0.10"}}, "notes": ["No barrier was sought between the gas and its adsorbed state."], "run_times": ["a search for a fragment's poses with the learned potential PET-MAD (79 atoms): 561 s on 16 vCPUs (AMD EPYC).", "a search for a step's saddles with the learned potential PET-MAD (79 atoms): 1,144 s on 16 vCPUs (Intel Xeon).", "rev-vdW-DF2 search for a saddle and its ends in our DFT code, with the learned potential PET-MAD choosing the steps, 2 runs (79 atoms): 259 to 692 s each on 16 vCPUs (AMD EPYC).", "rev-vdW-DF2 relaxation of a slab in our DFT code (72 atoms): 53 s on 16 vCPUs (Intel Xeon).", "rev-vdW-DF2 single point on a slab in our DFT code, with a search for lower electronic states, 3 runs (72 to 79 atoms): 18 to 494 s each on 16 vCPUs (AMD EPYC, Intel Xeon).", "r²SCAN+rVV10 single point on a slab in our DFT code, with a search for lower electronic states, 2 runs (72 to 79 atoms): 322 to 462 s each on 16 vCPUs (Intel Xeon).", "optB88-vdW single point on a slab in our DFT code, with a search for lower electronic states, 2 runs (72 to 79 atoms): 32 to 54 s each on 16 vCPUs (Intel Xeon).", "RPBE single point on a slab in our DFT code, with a search for lower electronic states, 2 runs (72 to 79 atoms): 27 to 34 s each on 16 vCPUs (AMD EPYC).", "searches for saddles and their ends with a learned potential, and not DFT (79 atoms): 14 s on one shared H100.", "rev-vdW-DF2 force constants of an adsorbate by finite differences in our DFT code, 2 runs (79 atoms): 313 to 338 s each on 16 vCPUs (AMD EPYC, Intel Xeon)."]}